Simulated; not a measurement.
{"formula": "Sr6Au5Sb", "space_group": "Immm", "property": "electric field gradients and quadrupole couplings", "method": {"name": "r²SCAN", "program": "dft", "known_error": "These runs use's own PAW data, which differ from the ground state's."}, "notes": ["The gradients are for atoms at rest. Vzz is the tensor's principal value of largest size. A coupling is the size of eQVzz/h, for the isotope's tabulated quadrupole moment Q (Stone, IAEA, INDC(NDS)-0833, 2021). A site's number counts its element's sites in the structure's order.", "Spin–orbit coupling is left out, which can move the gradients at and beside Au and Sb. In our tests it moved some heavy elements' by next to nothing, and Bi's in Bi₂Se₃ by over half."], "caution": "Some of these results are doubtful; see the notes after them.", "structure": {"cell": {"a": 5.409, "b": 7.749, "c": 16.458}, "sites": [["Sr", "4g", 0, 0.2449, 0], ["Sr", "8l", 0, 0.2518, 0.3319], ["Au", "2b", 0, 0.5, 0.5], ["Au", "4i", 0, 0, 0.1657], ["Au", "4j", 0.5, 0, 0.3274], ["Sb", "2c", 0.5, 0.5, 0]], "relaxed_in": "r²SCAN", "starting_structure": "a calculated one from the Alexandria database"}, "values": {"sites": {"Sr1": {"Vzz_1e21_V_per_m2": 2.2, "asymmetry": 0.12, "isotope": "87Sr", "quadrupole_coupling_size_MHz": 16.2, "highest_NQR_line_MHz": 2.7}, "Sr2": {"Vzz_1e21_V_per_m2": -1.86, "asymmetry": 0.36, "isotope": "87Sr", "quadrupole_coupling_size_MHz": 13.7, "highest_NQR_line_MHz": 2.27}, "Au1": {"Vzz_1e21_V_per_m2": -12.3, "asymmetry": 0.67, "Vzz_axis": "along c", "isotope": "197Au", "quadrupole_coupling_size_MHz": 163, "highest_NQR_line_MHz": 87.2}, "Au2": {"Vzz_1e21_V_per_m2": 3.77, "asymmetry": 0.21, "Vzz_axis": "along a", "isotope": "197Au", "quadrupole_coupling_size_MHz": 49.9, "highest_NQR_line_MHz": 25.1}, "Au3": {"Vzz_1e21_V_per_m2": -5.61, "asymmetry": 0.11, "Vzz_axis": "along b", "isotope": "197Au", "quadrupole_coupling_size_MHz": 74.2, "highest_NQR_line_MHz": 37.2}, "Sb": {"Vzz_1e21_V_per_m2": -2.38, "asymmetry": 0.2, "isotope": "121Sb", "quadrupole_coupling_size_MHz": 31.3, "highest_NQR_line_MHz": 9.31}}}, "ground_state": {"method": "r²SCAN", "program": "dft", "energy_above_hull_meV_per_atom": 66, "magnetic_order": "none"}, "notes_on_the_results": {"notes": ["At Au2, a coarser mesh of k-points changes the gradient by 19%.", "At Au3, a coarser mesh of k-points changes the gradient by 13%.", "By Löwdin's projections in the DFT code, Au1's d orbitals hold 9.73 electrons, and dxy + dx²−y² − (dxz + dyz)/2 − dz² is +0.01, with z along the axis of Vzz; Au2's d orbitals hold 9.72 electrons, and dxy + dx²−y² − (dxz + dyz)/2 − dz² is 0.00, with z along the axis of Vzz; Au3's d orbitals hold 9.73 electrons, and dxy + dx²−y² − (dxz + dyz)/2 − dz² is +0.01, with z along the axis of Vzz. These counts move charge from anions to cations, so they compare only between sites with like neighbours, and to about 0.03 electron. A positive imbalance makes Vzz more positive, but uneven p orbitals, which aren't counted, often outweigh it.", "The gradient at Au1, Au2 and Au3 is less sure than the known error says. Those of linear gold(I) were 11 to 38% too small, and those of square-planar gold(III) up to 1.9 mm/s off, most of all where the measured one is near zero.", "At Sr1, Sr2 and Sb, a coarser mesh of k-points may change the gradient by up to a quarter, or by 0.04 × 10²¹ V/m² where it is small."]}, "run_times": {"this_property": ["r²SCAN single point with electric field gradients (12 atoms, 540 k-points): 56 s on 4 vCPUs (Intel Xeon).", "r²SCAN single point with electric field gradients on a coarser k-mesh as a check (12 atoms, 243 k-points): 41 s on 4 vCPUs (Intel Xeon).", "r²SCAN single point (12 atoms, 243 k-points): 26 s on 4 vCPUs (AMD EPYC).", "Together these used 8.2 vCPU-minutes."]}}